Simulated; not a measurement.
{"formula": "RbAcHgO3", "space_group": "P2_1/m", "property": "Bader charges", "method": {"name": "r²SCAN, with Bader's analysis of the density", "program": "our DFT code", "known_error": "In our tests on over 100 crystals, our DFT code's and VASP's mean charges of an element differed by 0.01 e in the median, and by about 0.3 e at most, in perchlorates, where our DFT code's match a calculation with all the electrons."}, "notes": ["Sites are numbered by element in the order of the structure's list, and are given only where an element's atoms differ by 0.05 e or more.", "A Bader charge is not an oxidation state: in a salt it's usually smaller, and in an alloy it also counts how the atoms share the space.", "Our own script averages the atoms' charges, and gives any maximum of the density on a bond between two like atoms of a non-metal or metalloid to those atoms.", "The values leave out spin–orbit coupling.", "The remaining notes are on the crystal's structure and ground state.", "The gap in r²SCAN is typically 20 to 30% too narrow, by our tests.", "With spin–orbit coupling a gap in r²SCAN is usually too narrow, so it needn't be nearer the real one than the gap without."], "structure": {"cell": {"a": 7.27, "b": 3.95, "c": 9.882, "beta": 103.44}, "sites": [["Rb", "2e", 0.027, 0.25, 0.3354], ["Hg", "2e", 0.2743, 0.25, 0.9972], ["Ac", "2e", 0.4754, 0.25, 0.6631], ["O", "2e", 0.2189, 0.25, 0.7941], ["O", "2e", 0.334, 0.25, 0.2026], ["O", "2e", 0.6633, 0.25, 0.4804]], "relaxed_in": "r²SCAN", "starting_structure": "a calculated one from the Alexandria database"}, "values": {"mean_charges_e": {"Rb": 0.84, "Hg": 0.77, "Ac": 2.24, "O": -1.28}, "charges_of_unlike_sites_e": {"O1": -1.17, "O2": -1.21, "O3": -1.47}, "mean_basin_volumes_Å3": {"Rb": 27.4, "Hg": 32.4, "Ac": 23.3, "O": 18.3}}, "ground_state": {"method": "r²SCAN", "program": "our DFT code", "energy_above_hull_meV_per_atom": 52, "magnetic_order": "none"}, "repeats": [{"of": "Bader's analysis", "report": ["The program critic2 divided VASP's r²SCAN density of our DFT code's structure among the atoms by Bader's method.", "Bader charges, in e, as each element's mean: Rb +0.83, Hg +0.75, Ac +2.23 and O −1.27.", "Where an element's atoms differ, their charges by site are: O1 −1.16, O2 −1.20 and O3 −1.46."]}], "run_times": {"this_property": ["Our DFT code, r²SCAN single point with Bader charges (12 atoms, 140 k-points): 34 s on 4 vCPUs (Intel Xeon)."]}}